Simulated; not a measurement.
{"formula": "Rb5LiO2Te", "space_group": "P4/mmm", "property": "point defect", "of": {"defect": "N on O's site"}, "method": {"name": "DD-RSH-CAM supercell at one k-point, with the atoms held where r²SCAN+rVV10 left them after a search in PBEsol, and corrected for its size", "program": "VASP 6.6.1, with our DFT code for the band gap and the permittivities, and pydefect 0.10.1 for the correction", "known_error": "Four deep acceptors' levels were 0.4 to 1.2 eV deeper than measured."}, "notes": ["Charges from +1 to −1 were calculated, in a supercell of 54 atoms whose images lie 12.3 Å apart. There, at one mean-value k-point, away from Γ, VASP relaxed eight defect structures with PBEsol, and then, with r²SCAN+rVV10, the best at each charge that the defect held. A relaxation stops, often at its first step in the second functional, once it is predicted to gain under 4 meV more in the first or 8 meV in the second, and that gain is counted. One that runs out of steps may have up to 50 meV left. The size correction (after Kumagai and Oba) uses a static permittivity of 7.4 to 7.7 by axis.", "VASP then ran DD-RSH-CAM on four of the defect's structures and on the perfect cell, with the atoms held. Those are the states that were stable in r²SCAN or might become so, and the hybrid hasn't tested any other charge. The valence-band top is the perfect cell's highest level, moved by r²SCAN's step from its k-point to the true top, and the gap of 3.6 eV is DD-RSH-CAM's by our DFT code. These values leave out spin–orbit coupling, which hardly changes the ground state's gap. DD-RSH-CAM's share of exact exchange falls from 100% at short range to 31% at long range, which is the inverse of the crystal's electronic permittivity, and is half way between at 0.4 Å.", "Each charge's spin was chosen at a k-point that splits degenerate levels, and in PBEsol unless another came close there, so a higher one may be the true one. Only the nearest neighbours are listed, so longer bonds may be left out.", "In our tests on nine oxides of Zn, Cd or main-group metals, DD-RSH-CAM's gap was always wider than the measured one, by 0.7 eV on average. So this gap may be too wide, and levels may lie nearer one edge or both than is given.", "The remaining notes are on the crystal's structure and ground state.", "Without spin–orbit coupling, a narrow gap in r²SCAN+rVV10 of a compound of Sb, Te, Hg or Tl can be too wide as well as too narrow."], "caution": "Some of these results are doubtful; see the notes after them.", "structure": {"cell": {"a": 5.541, "c": 9.422}, "sites": [["Rb", "1a", 0, 0, 0], ["Rb", "4i", 0, 0.5, 0.2624], ["Li", "1b", 0, 0, 0.5], ["O", "2g", 0, 0, 0.3127], ["Te", "1c", 0.5, 0.5, 0]], "relaxed_in": "r²SCAN+rVV10", "starting_structure": "a calculated one from the Alexandria database"}, "values": {"host_band_gap_eV": 3.6, "stable_charges": [1, 0], "transition_levels": [{"charges": "+1/0", "above_valence_band_eV": 2.27, "below_conduction_band_eV": 1.33}]}, "ground_state": {"method": "r²SCAN+rVV10", "program": "our DFT code", "energy_above_hull_meV_per_atom": 41, "magnetic_order": "none"}, "notes_on_the_results": {"notes": ["As the Fermi level rises through the gap, the defect's charge goes from +1 to 0. (+1/0) lies 2.27 eV above the valence-band top and 1.33 eV below the conduction-band bottom. No negative state was found to be stable in the gap.", "Counting from the valence-band top, the study from r²SCAN+rVV10's energies, in HSE06's gap of 2.0 eV, has (+1/0) at 0.69 eV. That puts (+1/0) 1.26 eV below HSE06's conduction-band bottom.", "At a charge of 0, with one unpaired electron and 80% of the atoms' spin on one N, it has 1 Li at 1.90 Å and 2 Rb at 2.78 Å, where O had 1 Li at 1.77 Å and 2 Rb at 2.81 Å. At a charge of +1, with two unpaired electrons and 86% of the atoms' spin on one N, it has 1 Li at 1.94 Å, where O had 1 Li at 1.77 Å.", "At a charge of +1, DD-RSH-CAM leaves a force of 0.8 eV/Å, net of any in the perfect cell, on an atom, so that state might gain up to some tenths of an eV by relaxing."]}, "run_times": {"this_property": ["Our DFT code, r²SCAN DFPT permittivity and Born charges with their ground state (9 atoms, 72 k-points, further k-points of its own for the field's response): 20 s on 16 vCPUs (Intel Xeon).", "Our DFT code, RPA@r²SCAN dielectric matrix at one q-point with its ground state (9 atoms, 2 k-points, 1,207 empty bands, 150 eV screening cutoff): 39 s on 16 vCPUs (Intel Xeon).", "Our DFT code, DD-RSH-CAM single point (9 atoms, 75 k-points): 77 s on 16 vCPUs (Intel Xeon).", "Our DFT code, DD-RSH-CAM's screened stand-in single point with band energies (9 atoms, 75 k-points, bands at 1 k-point): 81 s on 16 vCPUs (Intel Xeon).", "Our DFT code, r²SCAN single point, 2 runs (9 atoms): 4 s (36 k-points) and 12 s (128 k-points) on 4 vCPUs.", "Our DFT code, r²SCAN single point with band energies, 3 runs (9 atoms): from 4 s (36 k-points, bands at 13 k-points) to 14 s (64 k-points, bands at 4 k-points) on 4 vCPUs, summing to 32 s.", "Our DFT code, HSE06 single point with band energies (9 atoms, 75 k-points, bands at 1 k-point): 70 s on 16 vCPUs (Intel Xeon).", "Our DFT code, r²SCAN DFPT Γ-point phonons, permittivity and Born charges with their ground state (9 atoms, 72 k-points, further k-points of its own for the field's response): 58 s on 16 vCPUs (AMD EPYC).", "pydefect, finite-size charge corrections, 17 runs: 2 to 4 s each on 4 vCPUs (AMD EPYC), summing to 40 s.", "Its runs, timed or not, include those on the perfect crystal, and the semilocal search for the defect's structures."]}}